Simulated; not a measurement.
{"formula": "Ba2NdRuO6", "space_group": "Fm-3m", "property": "orbital make-up of the electronic states", "method": {"name": "r²SCAN, with Löwdin's projections of the states", "program": "our DFT code", "known_error": "In our tests on 61 crystals, our DFT code and VASP agreed within 0.05 eV on a centre and 1 point on a share nine times in ten, but another choice of orbitals often changes a share by 10 to 60% of itself, and typically moves a centre by 0.1 eV, or by 0.3 for an early metal's d and 0.7 for a metal's p."}, "notes": ["Our DFT code projects the states on free atoms' orbitals, made orthogonal by Löwdin's method, and our own script averages over energy, so counts and shares are approximate.", "A shell's centre is the mean energy of the middle 80% of its filled states, over all its element's atoms, and its marks are the means around their 10% and 90% points. Its count includes its share of the bonds, so a formally empty shell has one too.", "What a shell has below the lowest energy that is counted, as in the 2s bands of N, O and F, is left out, so its count can be short.", "Energies are from the valence-band top, and states are counted down to −12 eV, or −17 for Ba 5p. A shell may have gaps between its marks, so its centre is a mean and needn't be a level. Weight in a distant band can pull a mark far out, and the centre too.", "The shares of the highest filled and the lowest empty state are means over any states that are degenerate with them. Those within 0.3 eV can differ, since a flatter band nearby can outweigh that state.", "The rest of the states lies in shells that aren't named, such as most elements' outer s, or in no orbital, as between the atoms. Most metals' empty p shells aren't projected on, so their neighbours' counts and shares take in part of that weight.", "The empty d shell of Ba is projected on for the shares, and not for the counts.", "The d shells of Ba and Nd are wide enough to take in part of the neighbours' states, so their weight in the filled states can be too high.", "These states are calculated without spin–orbit coupling, which would split Ba 5p.", "The remaining notes are on the crystal's structure and ground state.", "Nd is calculated as trivalent, with its 4f electrons held in the core, so their moment and levels are left out. Its PAW file is pslibrary's, regenerated with an added f projector that was set by agreement with VASP.", "r²SCAN can choose the wrong magnetic order, or give one to a crystal that really has none."], "caution": "The crystal's structure or ground state is in some doubt; see the notes after the results.", "structure": {"cell": {"a": 8.516}, "sites": [["Ba", "8c", 0.25, 0.25, 0.25], ["Nd", "4a", 0, 0, 0], ["Ru", "4b", 0.5, 0.5, 0.5], ["O", "24e", 0.2708, 0, 0]], "relaxed_in": "r²SCAN", "starting_structure": "a calculated one from the Materials Project"}, "values": {"filled_shells": {"Ba 5p": {"electrons_per_atom": 5.9, "centre_eV": -11.73, "lower_mark_eV": -11.9, "upper_mark_eV": -11.4}, "Nd 5d": {"electrons_per_atom": 1.5, "centre_eV": -3.12, "lower_mark_eV": -6.7, "upper_mark_eV": -1.3}, "Ru 4d": {"electrons_per_atom": 5.5, "centre_eV": -4.16, "lower_mark_eV": -5.5, "upper_mark_eV": -0.3}, "O 2p": {"electrons_per_atom": 5.0, "centre_eV": -2.46, "lower_mark_eV": -4.9, "upper_mark_eV": -0.9}}, "shares_within_0.3_eV_of_the_valence_band_top_percent": {"O 2p": 53, "Ru 4d": 39, "Ba 5d": 4, "Nd 5d": 1, "the rest": 3}, "shares_within_0.3_eV_of_the_conduction_band_bottom_percent": {"Ru 4d": 63, "O 2p": 18, "Nd 5d": 12, "Ba 5d": 4, "the rest": 2}, "shares_of_the_highest_filled_state_percent": {"O 2p": 56, "Ru 4d": 39, "Ba 5d": 3, "the rest": 2}, "shares_of_the_lowest_empty_state_percent": {"Ru 4d": 64, "Nd 5d": 16, "O 2p": 13, "Ba 5d": 5, "the rest": 2}}, "ground_state": {"method": "r²SCAN", "program": "our DFT code", "energy_above_hull_meV_per_atom": 0, "magnetic_order_without_4f_moments": "antiferromagnetic"}, "notes_on_the_results": {"notes": ["The highest energy at which Ba 5p holds most of the states is −11.54 eV, and the next band begins 5.60 eV above that.", "The remaining notes are on the crystal's structure and ground state.", "Without a U, the gap in r²SCAN of a compound with moments on an open d shell can be several times too narrow.", "The ground state leaves out spin–orbit coupling, which is strong on Ru, and can change or remove the moments, and with them the order and any gap."]}, "run_times": {"this_property": ["Our DFT code, r²SCAN single point with density of states, 2 runs (20 atoms, 100 k-points, 567-point k-mesh for the density of states, spin-polarised): 45 to 46 s each on 16 vCPUs (AMD EPYC).", "Of these, the runs added for the analysis of the shells (methods run: r²SCAN) used 12 vCPU-minutes.", "Of these, the runs added for the analysis of the band edges (methods run: r²SCAN) used 12 vCPU-minutes.", "A calculation may also rest on runs that weren't added for it."]}}